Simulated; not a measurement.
{"formula": "Mg2In2Te5", "space_group": "P-3m1", "property": "band gap under pressure", "method": {"name": "r²SCAN+rVV10, from cells of slightly less and more volume with the shape and atoms relaxed, at 0 K", "program": "dft", "known_error": "In our tests of r²SCAN on nine mostly stiff crystals without moments, the gap's dE/d ln V was on average 1.0 eV from the measured one and its dE/dP 7 meV per GPa, though a soft crystal's error per GPa can be many times that."}, "notes": ["Its molecules, chains or layers are only weakly bound to one another, so the modulus, and any slope per GPa, is rough.", "The slopes leave out spin–orbit coupling, which can change them.", "The remaining notes are on the crystal's structure and ground state.", "Without spin–orbit coupling, a narrow gap in r²SCAN+rVV10 of a compound of Sb, Te, Hg or Tl can be too wide as well as too narrow.", "With spin–orbit coupling a gap in r²SCAN+rVV10 is usually too narrow, so it needn't be nearer the real one than the gap without."], "caution": "Some of these results are doubtful; see the notes after them.", "structure": {"cell": {"a": 4.343, "c": 17.788}, "sites": [["Mg", "2d", "1/3", "2/3", 0.0967], ["In", "2d", "1/3", "2/3", 0.6706], ["Te", "1a", 0, 0, 0], ["Te", "2d", "1/3", "2/3", 0.4049], ["Te", "2d", "1/3", "2/3", 0.8228]], "relaxed_in": "r²SCAN+rVV10", "starting_structure": "a calculated one, made by putting other elements into a structure from the Materials Project or the Crystallography Open Database and relaxing it with the learned potential PET-OMat"}, "values": {"gap_slope_with_pressure_meV_per_GPa": 82.7, "gap_slope_with_log_volume_eV": -2.44, "least_direct_gap_slope_with_log_volume_eV": null, "hydrostatic_bulk_modulus_GPa": 29.5}, "ground_state": {"method": "r²SCAN+rVV10", "program": "dft", "energy_above_hull_meV_per_atom": 20, "band_gap_eV": 0.85, "band_gap_with_spin_orbit_eV": 0.63, "magnetic_order": "none"}, "notes_on_the_results": {"notes": ["With 2% less and more volume (steps of 0.02 in ln V), and the shape and atoms relaxed, the pressure changes by +0.65 and −0.53 GPa, which is a bulk modulus of 29.5 GPa. Each 1% of volume changes a by 0.27% and c by 0.47%.", "The r²SCAN+rVV10 gap changes by +50 meV when squeezed and by −47 meV when stretched, so dE/d ln V is −2.44 eV and dE/dP is 82.7 meV per GPa.", "The least direct gap changes by +54 meV when squeezed and by −46 meV when stretched. Those make no single slope. The squeezed side alone gives a dE/d ln V of −2.71 eV and the stretched side −2.30, and neither counts as a result.", "The remaining notes are on the crystal's structure and ground state.", "The crystal's relaxation moved far from the starting structure."]}, "run_times": {"this_property": ["r²SCAN+rVV10 relaxation in a fixed cell, 7 runs (9 atoms, 225 k-points): from 7 s (1 step) to 16 s (5 steps) on 16 vCPUs (AMD EPYC), summing to 85 s.", "r²SCAN+rVV10 single point with band energies, 3 runs (9 atoms, 98 k-points, bands at 28 k-points): 7 to 8 s each on 4 vCPUs (AMD EPYC), summing to 22 s.", "Together these used 24 vCPU-minutes."]}}